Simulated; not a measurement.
{"formula": "C12H20CoN6O8S2", "space_group": "C2/m", "property": "band gap", "method": {"name": "HSE06, without phonons or spin–orbit coupling", "program": "dft", "known_error": "In our tests on 44 magnetic insulators of 3d metals, HSE06 missed the measured gap, mostly an edge of absorption, by 0.7 eV on average, and was usually too wide."}, "notes": ["The least direct gap is taken within one spin.", "Excitations within a partly filled d shell can absorb light far below this gap.", "Coordinates of k are in the reciprocal axes of the conventional cell.", "The remaining notes are on the crystal's structure and ground state.", "r²SCAN+rVV10 can choose the wrong magnetic order, or give one to a crystal that really has none."], "caution": "The crystal's structure or ground state is in some doubt; see the notes after the results.", "values": {"band_gap_eV": 2.64, "gap_type": "between opposite spins", "valence_top_at": "Γ", "conduction_bottom_at": "zone-boundary point k = (1, 0, 0)", "least_direct_gap_eV": 2.7, "least_direct_gap_at": "Γ"}, "structure": {"cell": {"a": 16.73, "b": 6.512, "c": 9.972, "beta": 112.3}, "sites": [["Co", "2a", 0, 0, 0], ["C", "4i", 0.1047, 0, 0.4606], ["C", "4i", 0.1845, 0, 0.5921], ["C", "4i", 0.2049, 0, 0.179], ["C", "4i", 0.2466, 0, 0.847], ["C", "4i", 0.2665, 0, 0.5912], ["C", "4i", 0.3278, 0, 0.8448], ["O", "4i", 0.0993, 0, 0.7257], ["O", "4i", 0.4138, 0, 0.7098], ["O", "8j", 0.0314, 0.2339, 0.8825], ["N", "4i", 0.1288, 0, 0.1295], ["N", "4i", 0.1757, 0, 0.7227], ["N", "4i", 0.3374, 0, 0.716], ["H", "4i", 0.1193, 0, 0.3632], ["H", "4i", 0.2357, 0, 0.947], ["H", "4i", 0.2793, 0, 0.4924], ["H", "4i", 0.3856, 0, 0.9425], ["H", "8j", 0.0151, 0.32, 0.1838], ["H", "8j", 0.0639, 0.1794, 0.8269], ["H", "8j", 0.0656, 0.1345, 0.4607], ["S", "4i", 0.3099, 0, 0.246]], "relaxed_in": "r²SCAN+rVV10", "starting_structure": "a measured one from the Crystallography Open Database"}, "ground_state": {"method": "r²SCAN+rVV10", "program": "dft", "energy_above_hull_meV_per_atom": 340, "band_gap_eV": 1.23, "magnetic_order": "ferromagnetic", "kind_of_order_is_decided_in_this_method": false}, "notes_on_the_results": {"notes": ["The valence top is in the minority spin, and the conduction bottom in the other.", "The remaining notes are on the crystal's structure and ground state.", "Its volume ends 7% smaller than in the measured structure from which it began. The calculation leaves out thermal and zero-point expansion.", "The magnetic order is undecided, since the lowest states are too close to rank with confidence."]}, "run_times": {"this_property": ["HSE06 single point with band energies (49 atoms, 16 k-points, bands at 4 k-points, spin-polarised): 60 s on 16 vCPUs (AMD EPYC)."]}}